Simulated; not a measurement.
{"material": "amorphous Al₅₅Si₃₈Y₇ oxynitride with 18% N", "family": "amorphous high-κ oxides", "design": {"base": "Al", "second": "Y", "second_percent": 7, "third": "Si", "third_percent": 38, "fourth": null, "fourth_percent": 0, "nitrogen": 18}, "nominal_atomic_percent": {"Al": 21.56, "N": 10.94, "O": 49.85, "Si": 14.9, "Y": 2.74}, "method": "One cell of this glass, which learned potentials quenched from the melt and DFT then relaxed. One cell's values scatter about the glass's. Springs kept the hot anions from pairing. So fast a quench leaves more disorder than a real glass has, and the composition may really crystallise or unmix. VASP then calculated the cells in r²SCAN+rVV10 at one k-point, without spin. A cell counts as relaxed if no force is over 0.15 eV/Å. A learned potential proposes how the ions follow a strain or a field, and directions in which it slides are pinned. That can leave one cell's modulus a fifth too high. The moduli are Voigt's averages, an upper bound. Neighbours are counted within 1.32 times the cation's usual distance to its three nearest anions, and their means are over the cations. The mean bond length averages each kind of bond's median. The formation energy is from the elements' crystals and molecules, whose runs had their own cutoff and k-meshes, with no correction. The electrons' responses are plain r²SCAN's. The spectrum is of independent electrons on a finer mesh, with the empty bands raised by HSE06's shift. Tauc's line is fitted where α is 30,000 to 200,000 per cm, and no gap is given where it ends well below the cells' lowest transitions. The index is at 633 nm, from ε∞ in a finite field, with that spectrum's dispersion.", "check_against_measurements": {"summary": "Against measurements on dense films and bulk glasses of oxides and oxynitrides, this method's mean error, and its root-mean-square error in a change, were: density 1% low and 5% (45 cases); Young's modulus 18% low and 21% (29 cases); index 1% high and 3% (34 cases); dielectric constant κ 3% low and 37% (76 cases); Tauc gap 13% low and 23% (31 cases, and 1 with no value). Over amorphous materials of all sorts, they were 1% high and 2% for 50 bond lengths, and 1% high and 13% for 53 coordination numbers. No formation energy or thermal conductivity was compared.", "properties": {"density": {"bar": "met", "least_change_taken_as_resolved": "12%"}, "Young's modulus": {"bar": "missed, with an error in a change of 21% (23% among films), against a bar of 11% and 64% for predicting no change", "least_change_taken_as_resolved": "26%"}, "refractive index": {"bar": "missed, with an error in a change of 4.1% among films, against a bar of 3.5% and 19% for predicting no change", "least_change_taken_as_resolved": "7%"}, "dielectric constant κ": {"bar": "missed, with an error in a change of 37% (45% among films), against a bar of 15% and 90% for predicting no change", "least_change_taken_as_resolved": "57%"}, "Tauc gap": {"bar": "missed, with an error in a change of 23%, against a bar of 9% and 39% for predicting no change", "least_change_taken_as_resolved": "26%"}, "mean bond length": {"bar": "missed, with an error in a change of 2.7% among films, against a bar of 2% and 22% for predicting no change", "least_change_taken_as_resolved": "4%"}, "mean coordination number": {"bar": "missed, with an error in a change of 13% (15% among films), against a bar of 10% and 69% for predicting no change", "least_change_taken_as_resolved": "17%"}}}, "atoms_in_the_cell": {"Al": 22, "N": 11, "O": 51, "Si": 15, "Y": 3}, "density_g_per_cm3": 3.105, "youngs_modulus_gpa": 139.823, "mean_coordination": 4.375, "mean_bond_length_angstrom": 1.819, "formation_energy_ev_per_atom": -2.783, "bulk_modulus_gpa": 108.184, "shear_modulus_gpa": 54.423, "failures": [], "structure_from_the_learned_potential": {"cubic_cell_side_angstrom": 10.65, "positions_angstrom": {"Al": [[4.964, 1.972, 8.097], [0.403, 7.316, 6.02], [2.832, 2.954, 3.128], [1.53, 9.701, 6.21], [10.284, 6.06, 3.124], [4.633, 4.354, 5.95], [0.143, 5.231, 0.552], [3.352, 6.244, 9.711], [2.404, 0.868, 8.628], [8.168, 1.24, 3.723], [5.968, 8.314, 9.804], [8.115, 10.165, 8.444], [6.182, 3.03, 10.217], [5.091, 1.492, 5.102], [4.436, 8.373, 4.732], [1.753, 7.771, 1.003], [4.149, 1.424, 0.614], [8.474, 7.692, 7.714], [2.259, 5.66, 4.674], [3.08, 3.796, 10.627], [5.467, 7.001, 7.627], [8.43, 1.994, 9.138]], "N": [[4.07, 0.342, 8.113], [0.563, 6.23, 4.641], [5.718, 5.4, 6.899], [1.014, 9.319, 0.496], [8.312, 4.847, 8.07], [3.647, 10.438, 1.012], [3.595, 1.589, 4.107], [8.451, 6.368, 3.128], [1.873, 1.221, 10.425], [0.385, 4.201, 7.235], [7.068, 7.105, 8.823]], "O": [[7.928, 2.68, 0.141], [1.903, 7.088, 10.021], [5.254, 4.271, 4.282], [9.174, 8.829, 8.922], [2.859, 4.748, 8.78], [8.793, 0.994, 7.709], [2.915, 9.637, 4.987], [3.418, 7.848, 1.659], [8.323, 5.556, 0.355], [2.835, 4.682, 3.352], [7.647, 4.147, 5.351], [7.927, 0.579, 2.157], [1.683, 8.08, 6.973], [1.252, 3.807, 0.134], [2.855, 4.626, 6.154], [4.323, 2.657, 9.765], [10.456, 8.999, 5.649], [3.672, 5.333, 0.513], [9.175, 2.63, 3.625], [5.719, 0.137, 6.02], [6.617, 2.229, 8.671], [8.197, 8.716, 4.275], [6.156, 4.71, 9.872], [8.044, 0.362, 10.083], [1.147, 10.554, 7.81], [10.207, 2.349, 9.291], [6.3, 9.639, 8.526], [6.199, 6.382, 1.507], [7.134, 4.147, 2.514], [5.764, 8.94, 0.71], [2.172, 2.428, 7.734], [10.205, 4.484, 2.12], [4.883, 2.686, 6.48], [8.946, 0.448, 5.053], [4.859, 9.29, 3.259], [1.222, 0.646, 5.329], [5.973, 7.195, 4.285], [10.375, 2.02, 1.283], [3.479, 6.904, 4.553], [6.607, 2.057, 4.186], [0.575, 6.599, 1.638], [4.535, 7.384, 9.098], [7.928, 6.663, 5.974], [10.381, 5.61, 9.578], [4.934, 8.448, 6.627], [10.035, 6.796, 7.415], [8.109, 9.201, 6.785], [1.121, 2.746, 3.413], [1.68, 0.158, 2.704], [3.463, 2.81, 1.467], [5.912, 1.576, 0.726]], "Si": [[2.031, 4.055, 7.524], [10.398, 2.927, 2.654], [8.926, 9.555, 5.42], [5.163, 9.985, 7.312], [0.555, 2.287, 10.567], [7.518, 1.154, 0.756], [2.4, 0.4, 4.163], [7.47, 5.558, 9.529], [7.569, 7.22, 4.32], [1.941, 10.559, 1.057], [7.362, 5.171, 6.592], [7.551, 5.649, 1.852], [6.765, 3.711, 4.031], [10.025, 5.213, 8.076], [4.492, 9.16, 1.702]], "Y": [[0.66, 8.619, 9.048], [10.628, 1.812, 6.796], [4.445, 6.028, 2.632]]}}, "structure_relaxed_by_dft": {"cubic_cell_side_angstrom": 10.639, "positions_angstrom": {"Al": [[4.961, 1.968, 8.085], [0.407, 7.305, 6.018], [2.833, 2.951, 3.129], [1.534, 9.69, 6.218], [10.275, 6.053, 3.12], [4.626, 4.351, 5.939], [0.127, 5.23, 0.546], [3.353, 6.233, 9.706], [2.393, 0.87, 8.616], [8.157, 1.237, 3.728], [5.971, 8.296, 9.81], [8.101, 10.155, 8.435], [6.171, 3.024, 10.214], [5.09, 1.491, 5.1], [4.433, 8.361, 4.725], [1.747, 7.765, 1.009], [4.138, 1.423, 0.605], [8.462, 7.686, 7.7], [2.255, 5.655, 4.669], [3.068, 3.786, 10.618], [5.462, 6.996, 7.619], [8.414, 1.995, 9.129]], "N": [[4.058, 0.339, 8.1], [0.558, 6.215, 4.64], [5.71, 5.399, 6.889], [1.004, 9.311, 0.492], [8.3, 4.84, 8.052], [3.636, 10.422, 0.993], [3.591, 1.59, 4.111], [8.443, 6.358, 3.123], [1.871, 1.231, 10.411], [0.38, 4.194, 7.201], [7.065, 7.093, 8.823]], "O": [[7.916, 2.671, 0.148], [1.907, 7.075, 10.018], [5.25, 4.272, 4.272], [9.161, 8.821, 8.91], [2.847, 4.739, 8.772], [8.781, 0.995, 7.701], [2.921, 9.625, 4.999], [3.415, 7.841, 1.663], [8.341, 5.54, 0.353], [2.829, 4.678, 3.349], [7.642, 4.148, 5.338], [7.928, 0.564, 2.165], [1.691, 8.06, 6.969], [1.241, 3.807, 0.141], [2.855, 4.627, 6.147], [4.317, 2.651, 9.751], [10.448, 8.99, 5.656], [3.673, 5.32, 0.515], [9.155, 2.634, 3.628], [5.731, 0.144, 6.023], [6.61, 2.23, 8.661], [8.196, 8.713, 4.263], [6.159, 4.702, 9.877], [8.035, 0.357, 10.072], [1.141, 10.535, 7.812], [10.183, 2.354, 9.287], [6.292, 9.623, 8.522], [6.203, 6.392, 1.481], [7.12, 4.145, 2.497], [5.77, 8.945, 0.721], [2.169, 2.424, 7.721], [10.19, 4.477, 2.118], [4.881, 2.685, 6.472], [8.946, 0.457, 5.058], [4.846, 9.297, 3.265], [1.219, 0.64, 5.325], [5.965, 7.199, 4.266], [10.359, 2.011, 1.288], [3.478, 6.892, 4.552], [6.596, 2.054, 4.177], [0.572, 6.589, 1.637], [4.536, 7.376, 9.094], [7.917, 6.666, 5.962], [10.38, 5.607, 9.553], [4.929, 8.438, 6.618], [10.017, 6.79, 7.4], [8.094, 9.195, 6.775], [1.121, 2.738, 3.414], [1.684, 0.14, 2.706], [3.462, 2.806, 1.469], [5.901, 1.57, 0.731]], "Si": [[2.023, 4.049, 7.508], [10.384, 2.924, 2.655], [8.921, 9.547, 5.416], [5.157, 9.974, 7.307], [0.548, 2.286, 10.557], [7.508, 1.14, 0.764], [2.404, 0.397, 4.164], [7.47, 5.55, 9.517], [7.562, 7.217, 4.305], [1.931, 10.549, 1.049], [7.35, 5.171, 6.579], [7.549, 5.649, 1.843], [6.761, 3.708, 4.017], [10.014, 5.204, 8.053], [4.485, 9.16, 1.703]], "Y": [[0.65, 8.594, 9.043], [10.603, 1.813, 6.762], [4.447, 6.016, 2.619]]}}, "run_times": ["melt and quench on the learned potential PET-MAD-S 1.6 (with VASP's single points, to correct its pressure), 6 runs (97 to 102 atoms): 7,476 to 8,159 s each on 4 vCPUs (AMD EPYC).", "r²SCAN+rVV10 relaxation in VASP, 6 runs (97 to 102 atoms): 246 to 448 s each on 16 vCPUs (AMD EPYC, Intel Xeon).", "r²SCAN response to a field in VASP, 4 runs (97 to 102 atoms): 852 to 1,801 s each on 16 vCPUs (AMD EPYC).", "r²SCAN+rVV10 force constants in VASP, 4 runs (97 to 102 atoms): 430 to 929 s each on 16 vCPUs (AMD EPYC, Intel Xeon).", "r²SCAN+rVV10 elastic constants in VASP, 6 runs (97 to 102 atoms): 542 to 1,131 s each on 16 vCPUs (AMD EPYC, Intel Xeon).", "HSE06 levels in VASP, 4 runs (97 to 102 atoms): 117 to 189 s each on 16 vCPUs (AMD EPYC, Intel Xeon).", "r²SCAN optical spectrum in VASP, 4 runs (97 to 102 atoms): 372 to 822 s each on 16 vCPUs (AMD EPYC, Intel Xeon)."]}